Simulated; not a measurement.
{"formula": "Ag2S2O7", "space_group": "P-1", "property": "band gap", "method": {"name": "HSE06, without phonons or spin–orbit coupling, but for the values that name the coupling", "program": "dft"}, "notes": ["Coordinates of k are in the reciprocal axes of the conventional cell."], "values": {"band_gap_eV": 4.43, "gap_type": "indirect", "valence_top_at": "zone-boundary point k = (0.5, 0, 0.5)", "conduction_bottom_at": "Γ", "least_direct_gap_eV": 4.65, "least_direct_gap_at": "Γ", "band_gap_with_spin_orbit_eV": 4.38}, "structure": {"cell": {"a": 6.781, "b": 6.818, "c": 6.925, "alpha": 87.11, "beta": 63.39, "gamma": 85.09}, "sites": [["Ag", "2i", 0.2022, 0.3804, 0.2889], ["Ag", "2i", 0.2048, 0.8698, 0.9329], ["S", "2i", 0.2895, 0.376, 0.777], ["S", "2i", 0.3012, 0.8765, 0.3793], ["O", "2i", 0.1432, 0.9024, 0.603], ["O", "2i", 0.1611, 0.4406, 0.6631], ["O", "2i", 0.1806, 0.2392, 0.9577], ["O", "2i", 0.2372, 0.7498, 0.2574], ["O", "2i", 0.3835, 0.5314, 0.8378], ["O", "2i", 0.3942, 0.0555, 0.2632], ["O", "2i", 0.4932, 0.2485, 0.5908]], "relaxed_in": "r²SCAN", "starting_structure": "a calculated one from the Materials Project"}, "ground_state": {"method": "r²SCAN", "program": "dft", "energy_above_hull_meV_per_atom": 0, "band_gap_eV": 2.99, "magnetic_order": "none"}, "notes_on_the_results": {"notes": ["The gap with spin–orbit coupling is HSE06's, less the 0.05 eV that the coupling takes from the gap in r²SCAN on this structure."], "on_the_method": {"known_error": "In our tests on crystals other than halides to which it gave 4 to 6 eV, HSE06 missed 14 measured band gaps by 0.4 eV on average, nearly always too narrow, and 28 edges of absorption by as much, either way."}}, "run_times": {"this_property": ["HSE06 single point with band energies (22 atoms, 36 k-points, bands at 2 k-points): 1.7 min on 16 vCPUs (AMD EPYC).", "r²SCAN+SOC single point with band energies (22 atoms, 36 k-points, with a search for the band edges): 6.2 min on 16 vCPUs (AMD EPYC).", "Together these used 2.1 vCPU-hours.", "Of these, the runs added for a study of the band edges with spin–orbit coupling used 1.7 vCPU-hours."]}}